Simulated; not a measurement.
{"formula": "RbIn4", "space_group": "I4/mmm", "property": "relaxed structure and formation energy", "method": {"name": "r²SCAN", "program": "dft", "known_error": "On alloys and other crystals with few anions or none in our tests, it missed measured formation enthalpies by 0.05 eV per atom and volumes by 1.5% on average. Its competing phases and elements may have used one too. Put on one zero, their energies agreed within 0.13 meV per atom in nine of ten, but about one magnetic run in fifty ended in another state."}, "notes": ["A learned potential took the relaxation's first steps, and DFT finished it. No distortion of lower symmetry was looked for, except any that an order of spins or orbitals brings, so the crystal may be unstable against one.", "The hull is built from a list of measured and predicted phases of these elements, in the same method. Most of those were relaxed by a learned potential and then loosely by DFT, which in a few left the potential's cell as it was.", "The states at the Fermi level are averaged over about 0.1 eV.", "A label such as In1 counts that element's sites, in the structure's order.", "The formation energy is relative to bcc Rb and tetragonal In.", "Our list of phases has no other structure of this formula, so none was compared."], "values": {"formation_energy_eV_per_atom": -0.243, "energy_above_hull_meV_per_atom": 0, "cohesive_energy_eV_per_atom": 2.31, "band_gap_eV": 0.0, "states_at_fermi_level_per_eV_per_atom": 0.28, "unenhanced_sommerfeld_coefficient_mJ_per_K2_per_mol_of_atoms": 0.65, "density_g_per_cm3": 5.84, "volume_Å3_per_atom": 30.97, "magnetic_order": "none", "dimensions_of_bonding": 3, "is_polar": false, "nearest_neighbours_Å": {"In–In": 2.9, "Rb–In": 3.78}, "neighbours": {"Rb": "16 In (8 at 3.78 and 8 at 4.03 Å)", "In1": "8 In (4 at 3.01 and 4 at 3.49 Å) and 4 Rb at 4.03 Å [distorted cuboctahedron]", "In2": "5 In (1 at 2.90 and 4 at 3.01 Å) and 4 Rb at 3.78 Å"}, "lowest_mixture_of_other_formulas": [{"formula": "RbIn3", "space_group": "I-4m2", "share_of_atoms": 0.6, "formation_energy_eV_per_atom": -0.239, "structure_is_by_analogy": true}, {"formula": "RbIn7", "space_group": "P4/mmm", "share_of_atoms": 0.4, "formation_energy_eV_per_atom": -0.173, "structure_is_by_analogy": true}], "energy_above_that_mixture_meV_per_atom": -30}, "structure": {"cell": {"a": 4.929, "c": 12.748}, "sites": [["Rb", "2a", 0, 0, 0], ["In", "4d", 0, 0.5, 0.25], ["In", "4e", 0, 0, 0.3861]], "relaxed_in": "r²SCAN", "before_relaxation": {"source": "a calculated one from the Materials Project", "space_group": "I4/mmm", "cell": {"a": 4.938, "c": 12.735}, "sites": [["Rb", "2a", 0, 0, 0], ["In", "4d", 0, 0.5, 0.25], ["In", "4e", 0, 0, 0.386]]}}, "notes_on_the_results": {"notes": ["The relaxed crystal is itself among the listed phases, one from the Materials Project, and the Materials Project or the COD lists a sample in its space group.", "No moments survive from a start with parallel spins."]}, "run_times": {"relaxation_and_ground_state": ["r²SCAN single point, 4 runs (5 atoms): from 5 s (75 k-points, spin-polarised) to 9 s (576 k-points) on 4 vCPUs (AMD EPYC), summing to 27 s.", "r²SCAN relaxation (5 atoms, 243 k-points, 5 steps): 10 s on 4 vCPUs (AMD EPYC).", "r²SCAN single point with band energies (5 atoms, 288 k-points, bands at 153 k-points): 13 s on 4 vCPUs (AMD EPYC).", "Together these used 3.3 vCPU-minutes."]}}